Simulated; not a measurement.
{"material": "amorphous Zr₀.₉Nb₀.₁O₁.₄₉N₀.₃₇ on SiGe", "family": "amorphous insulators on silicon, germanium and other cubic channels", "design": {"channel": "SiGe", "host": "Zr", "guest": "Nb", "share": 0.1, "nitrogen": 0.2}, "what": "one cell of amorphous Zr₀.₉Nb₀.₁O₁.₄₉N₀.₃₇", "formula": "Nb4Zr33N14O55", "method": "Quenched from the melt with the learned potential PET-MAD, which also gave the vibrations, and relaxed with its cell in r²SCAN (our DFT code). The gap with vibrations is from one snapshot, so its difference from the gap at rest is noisy. A gap is at Γ. It passes over one filled level for every 20 anions, and up to as many empty ones that are spread over fewer than ten atoms. The optical permittivity is from r²SCAN in VASP.", "check_against_measurements": {"summary": "This method failed its check, against internal photoemission from one group on 12 channels and photoemission from seven groups on silicon. Between channels, a change in the insulator's conduction edge over the channel's valence edge was 0.68 eV off (root mean square), where 0.5 was allowed and predicting no change gives 0.70. A change of insulator was 0.69 eV off for electrons, against 0.64, and 0.87 for holes, against 0.92. Without silica, both were about twice as far off as predicting no change. Against internal photoemission, the conduction edges of insulators other than silica lay 0.5 eV too low on silicon, on average, and 0.5 eV too high on germanium. Barriers for holes were 0.7 eV too high on average, and Al₂O₃'s and HfO₂'s on silicon 0.9 to 2.3 eV too high. Nine of the alloy channels weren't compared, SiGe among them. The channel's gap, which the barrier for electrons subtracts, is unchecked, as are the density, the permittivity and the bonds.", "properties": {}}, "caveats": ["By our own rule, a cell is partly crystallised if its cations' strongest Bragg peak is over half a perfect crystal's. Glassy ones have 0.15 to 0.4 of it, and some lie between.", "The hybrid's gaps of these glasses can miss those of real films by about 2 eV either way. Silica's is 9.9 eV against a measured 8.9 (Afanas'ev and Stesmans, 2000)."], "quench_ps": 13.8, "partly_crystallised": false, "density_g_cm3": 5.018, "optical_permittivity_zz": 5.064, "gap_ev": {"r2scan": 3.065, "hse06": 3.876, "dielectric_dependent_pbe0": 4.221, "dielectric_dependent_pbe0_with_vibrations": 4.159}, "cations": {"Nb": {"anions_around": 6.0, "median_bond_angstrom": 2.036}, "Zr": {"anions_around": 6.394, "median_bond_angstrom": 2.152}}, "largest_force_left_ev_angstrom": 0.059, "structure_from_learned_potential": {"lattice_angstrom": [[11.426, 0.0, 0.0], [0.0, 11.426, 0.0], [0.0, 0.0, 11.426]], "sites_fractional": [["O", 0.4564, 0.2188, 0.1453], ["Zr", 0.9751, 0.72, 0.6515], ["O", 0.902, 0.8974, 0.2611], ["O", 0.2752, 0.8166, 0.9613], ["Zr", 0.2559, 0.9843, 0.3787], ["Zr", 0.4509, 0.2972, 0.6354], ["Zr", 0.7447, 0.6475, 0.9072], ["Zr", 0.7502, 0.3562, 0.2571], ["Zr", 0.5754, 0.3992, 0.9114], ["Zr", 0.4155, 0.3146, 0.2893], ["O", 0.0097, 0.1461, 0.5812], ["O", 0.2859, 0.3983, 0.2154], ["O", 0.4096, 0.9514, 0.2631], ["O", 0.986, 0.1459, 0.1652], ["O", 0.8661, 0.183, 0.966], ["O", 0.2217, 0.7978, 0.3849], ["O", 0.5486, 0.7998, 0.878], ["Zr", 0.5459, 0.0543, 0.4966], ["O", 0.3179, 0.5804, 0.5382], ["O", 0.252, 0.1435, 0.2974], ["O", 0.4435, 0.6534, 0.3035], ["N", 0.6463, 0.2344, 0.8673], ["O", 0.575, 0.5715, 0.9825], ["Zr", 0.7053, 0.1626, 0.0277], ["O", 0.432, 0.3716, 0.4709], ["N", 0.4899, 0.7823, 0.1081], ["O", 0.8178, 0.2035, 0.382], ["O", 0.0084, 0.9635, 0.9681], ["O", 0.8389, 0.6303, 0.5609], ["N", 0.3529, 0.8462, 0.7075], ["O", 0.6266, 0.5497, 0.5165], ["O", 0.4079, 0.9261, 0.4737], ["Zr", 0.5086, 0.818, 0.352], ["Zr", 0.5477, 0.0725, 0.2196], ["Zr", 0.8393, 0.1918, 0.5541], ["O", 0.671, 0.3436, 0.0594], ["O", 0.3484, 0.574, 0.0582], ["N", 0.1823, 0.921, 0.1819], ["O", 0.6943, 0.1843, 0.2118], ["Zr", 0.4158, 0.6875, 0.9507], ["O", 0.7378, 0.4616, 0.8431], ["Zr", 0.9349, 0.5574, 0.1682], ["O", 0.3824, 0.1324, 0.5643], ["O", 0.9667, 0.371, 0.8873], ["N", 0.4494, 0.1356, 0.7881], ["O", 0.7494, 0.5428, 0.2112], ["O", 0.4024, 0.3483, 0.9532], ["Zr", 0.5813, 0.6196, 0.1713], ["Nb", 0.3561, 0.0223, 0.6937], ["O", 0.4819, 0.7303, 0.5206], ["Zr", 0.4693, 0.5479, 0.4443], ["Zr", 0.1768, 0.8431, 0.7846], ["Zr", 0.1512, 0.1059, 0.1585], ["N", 0.4027, 0.6227, 0.7757], ["O", 0.1944, 0.5008, 0.8565], ["Zr", 0.5282, 0.7813, 0.7003], ["Zr", 0.8246, 0.2954, 0.8185], ["O", 0.7071, 0.723, 0.0712], ["Zr", 0.4054, 0.1633, 0.9692], ["N", 0.5669, 0.9592, 0.6648], ["N", 0.1582, 0.6904, 0.6626], ["Zr", 0.6364, 0.876, 0.0186], ["Zr", 0.8855, 0.9661, 0.8463], ["O", 0.1975, 0.9508, 0.5635], ["N", 0.8123, 0.1156, 0.7321], ["O", 0.08, 0.4855, 0.0614], ["Zr", 0.7302, 0.5139, 0.6584], ["Zr", 0.0949, 0.8271, 0.0399], ["O", 0.654, 0.7161, 0.3203], ["O", 0.783, 0.4328, 0.41], ["Nb", 0.2763, 0.5458, 0.7139], ["O", 0.9937, 0.8066, 0.4945], ["O", 0.2739, 0.066, 0.0228], ["Zr", 0.989, 0.2954, 0.0571], ["Zr", 0.0377, 0.8078, 0.3175], ["O", 0.0743, 0.9899, 0.3835], ["Nb", 0.0177, 0.9839, 0.5486], ["Zr", 0.8057, 0.0337, 0.3048], ["Zr", 0.7755, 0.6042, 0.3965], ["O", 0.5397, 0.4472, 0.2739], ["O", 0.2236, 0.0223, 0.7858], ["N", 0.5041, 0.0244, 0.0405], ["O", 0.6999, 0.0113, 0.9008], ["Zr", 0.3557, 0.916, 0.0946], ["O", 0.6626, 0.6583, 0.7374], ["N", 0.9103, 0.3803, 0.1881], ["Zr", 0.0256, 0.5576, 0.8928], ["N", 0.0738, 0.7312, 0.8875], ["N", 0.9933, 0.8977, 0.708], ["O", 0.1642, 0.2615, 0.0536], ["O", 0.8557, 0.01, 0.4894], ["Nb", 0.6403, 0.0914, 0.7567], ["O", 0.6293, 0.1828, 0.5949], ["O", 0.3134, 0.3841, 0.6853], ["O", 0.8, 0.8174, 0.8821], ["O", 0.826, 0.3499, 0.6482], ["Zr", 0.2541, 0.4286, 0.0481], ["O", 0.8829, 0.5886, 0.0021], ["O", 0.7149, 0.9945, 0.1343], ["Zr", 0.2904, 0.7643, 0.5437], ["O", 0.0465, 0.7114, 0.1575], ["O", 0.8979, 0.5983, 0.7683], ["O", 0.9361, 0.6428, 0.3297], ["O", 0.4988, 0.1679, 0.3652], ["O", 0.5635, 0.4068, 0.7139], ["N", 0.6328, 0.9686, 0.361]]}, "structure_after_r2scan": {"lattice_angstrom": [[11.156, -0.118, -0.008], [-0.118, 11.413, 0.194], [-0.008, 0.194, 11.59]], "sites_fractional": [["O", 0.4518, 0.2155, 0.1467], ["Zr", 0.9696, 0.7178, 0.6415], ["O", 0.9078, 0.8976, 0.2619], ["O", 0.278, 0.82, 0.9635], ["Zr", 0.265, 0.9887, 0.3874], ["Zr", 0.4404, 0.294, 0.6364], ["Zr", 0.7426, 0.6512, 0.9032], ["Zr", 0.745, 0.3522, 0.2626], ["Zr", 0.5769, 0.3998, 0.9207], ["Zr", 0.4059, 0.3059, 0.2903], ["O", 0.0141, 0.1493, 0.5753], ["O", 0.2786, 0.397, 0.2181], ["O", 0.412, 0.9432, 0.2631], ["O", 0.9722, 0.1388, 0.1774], ["O", 0.8676, 0.1878, 0.9677], ["O", 0.2264, 0.8038, 0.3901], ["O", 0.5561, 0.7925, 0.8758], ["Zr", 0.5597, 0.056, 0.4934], ["O", 0.3108, 0.5772, 0.5428], ["O", 0.2582, 0.1459, 0.296], ["O", 0.4391, 0.6558, 0.305], ["N", 0.6442, 0.2354, 0.8663], ["O", 0.5782, 0.5714, 0.9797], ["Zr", 0.7038, 0.1585, 0.0249], ["O", 0.4183, 0.3656, 0.4679], ["N", 0.4878, 0.7805, 0.098], ["O", 0.8167, 0.2041, 0.3816], ["O", 0.0072, 0.9727, 0.9616], ["O", 0.8397, 0.6208, 0.5567], ["N", 0.3516, 0.8411, 0.7062], ["O", 0.6208, 0.5472, 0.5096], ["O", 0.419, 0.9283, 0.4768], ["Zr", 0.5144, 0.8165, 0.3605], ["Zr", 0.5499, 0.0711, 0.2203], ["Zr", 0.8416, 0.2058, 0.5529], ["O", 0.667, 0.3409, 0.0583], ["O", 0.3659, 0.5671, 0.0659], ["N", 0.1773, 0.9197, 0.183], ["O", 0.7011, 0.1811, 0.2063], ["Zr", 0.4129, 0.6891, 0.9506], ["O", 0.735, 0.4612, 0.8392], ["Zr", 0.9317, 0.5588, 0.1679], ["O", 0.3853, 0.1304, 0.5572], ["O", 0.9699, 0.3768, 0.8917], ["N", 0.4476, 0.1418, 0.7793], ["O", 0.7467, 0.5397, 0.2146], ["O", 0.3987, 0.3451, 0.9541], ["Zr", 0.5745, 0.6199, 0.1714], ["Nb", 0.3617, 0.0168, 0.6863], ["O", 0.4813, 0.7277, 0.5235], ["Zr", 0.4592, 0.5424, 0.4419], ["Zr", 0.173, 0.8432, 0.7836], ["Zr", 0.1451, 0.1018, 0.1663], ["N", 0.4049, 0.622, 0.7747], ["O", 0.1987, 0.504, 0.8665], ["Zr", 0.53, 0.7804, 0.701], ["Zr", 0.8286, 0.2993, 0.8178], ["O", 0.7101, 0.7219, 0.0728], ["Zr", 0.4024, 0.1616, 0.965], ["N", 0.5617, 0.9651, 0.6706], ["N", 0.1537, 0.6856, 0.6685], ["Zr", 0.6407, 0.8739, 0.0185], ["Zr", 0.8874, 0.9703, 0.8381], ["O", 0.2048, 0.9542, 0.5654], ["N", 0.8183, 0.1256, 0.7325], ["O", 0.0799, 0.4867, 0.065], ["Zr", 0.7189, 0.51, 0.6568], ["Zr", 0.089, 0.8347, 0.0394], ["O", 0.6557, 0.7135, 0.3164], ["O", 0.7788, 0.4239, 0.4137], ["Nb", 0.2754, 0.5416, 0.7186], ["O", 0.9947, 0.8087, 0.4894], ["O", 0.2674, 0.0672, 0.0265], ["Zr", 0.9842, 0.2994, 0.0622], ["Zr", 0.0429, 0.8057, 0.3148], ["O", 0.0801, 0.9974, 0.3835], ["Nb", 0.0136, 0.9883, 0.5432], ["Zr", 0.8211, 0.0423, 0.2934], ["Zr", 0.7744, 0.5972, 0.3945], ["O", 0.5332, 0.4449, 0.2743], ["O", 0.2308, 0.0165, 0.7869], ["N", 0.5067, 0.0269, 0.0392], ["O", 0.7012, 0.013, 0.8965], ["Zr", 0.3553, 0.9152, 0.096], ["O", 0.6671, 0.6617, 0.7294], ["N", 0.908, 0.3795, 0.1923], ["Zr", 0.026, 0.5637, 0.8956], ["N", 0.0771, 0.7362, 0.8972], ["N", 0.9918, 0.896, 0.7015], ["O", 0.1591, 0.26, 0.0623], ["O", 0.8534, 0.012, 0.4895], ["Nb", 0.6392, 0.0987, 0.7567], ["O", 0.6406, 0.1838, 0.5921], ["O", 0.3043, 0.3794, 0.6914], ["O", 0.8015, 0.8212, 0.8855], ["O", 0.8321, 0.3577, 0.6483], ["Zr", 0.2551, 0.4283, 0.0521], ["O", 0.8784, 0.5847, 0.0014], ["O", 0.7193, 0.9932, 0.1319], ["Zr", 0.287, 0.7606, 0.5487], ["O", 0.0425, 0.7142, 0.1554], ["O", 0.8983, 0.6085, 0.7731], ["O", 0.9406, 0.6374, 0.33], ["O", 0.5068, 0.1661, 0.3631], ["O", 0.5617, 0.4057, 0.7], ["N", 0.638, 0.9683, 0.3583]]}, "run_times": ["r²SCAN and HSE06 on the channel's crystal in our DFT code (8 atoms): 40 s on 16 vCPUs (AMD EPYC).", "melt, quench and vibrations of the glass with PET-MAD, 6 runs (106 atoms): 1,723 to 1,831 s each on 4 vCPUs (Intel Xeon).", "r²SCAN relaxation of the glass in our DFT code, 6 runs (106 atoms): 242 to 762 s each on 16 vCPUs (AMD EPYC, Intel Xeon).", "levels of the glass in our DFT code, once with HSE06 and twice with dielectric-dependent PBE0, 6 runs (106 atoms): 214 to 506 s each on 16 vCPUs (AMD EPYC, Intel Xeon).", "melt and quench of the insulator on the channel with PET-MAD, 10 runs (220 atoms): 772 to 1,975 s each on 16 vCPUs (AMD EPYC, Intel Xeon).", "r²SCAN relaxation of the stack in our DFT code, 10 runs (220 atoms): 155 to 666 s each on 16 vCPUs (AMD EPYC, Intel Xeon)."]}